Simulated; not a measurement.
{"formula": "CsNH2SO3", "space_group": "P2_1/c", "property": "Bader charges", "method": {"name": "r²SCAN, with Bader's analysis of the density", "program": "our DFT code", "known_error": "In our tests on over 100 crystals, our DFT code's and VASP's mean charges of an element differed by 0.01 e in the median, and by about 0.3 e at most, in perchlorates, where our DFT code's match a calculation with all the electrons."}, "notes": ["A Bader charge is not an oxidation state: in a salt it's usually smaller, and in an alloy it also counts how the atoms share the space.", "Our own script averages the atoms' charges, and gives any maximum of the density on a bond between two like atoms of a non-metal or metalloid to those atoms.", "The remaining notes are on the crystal's structure and ground state.", "The gap in r²SCAN is typically 20 to 30% too narrow, by our tests."], "caution": "The crystal's structure or ground state is in some doubt; see the notes after the results.", "structure": {"cell": {"a": 8.231, "b": 7.61, "c": 8.431, "beta": 116.14}, "sites": [["Cs", "4e", 0.1846, 0.1449, 0.4433], ["N", "4e", 0.3573, 0.5325, 0.6443], ["H", "4e", 0.3663, 0.6084, 0.7481], ["H", "4e", 0.4841, 0.0104, 0.1693], ["S", "4e", 0.277, 0.6509, 0.4605], ["O", "4e", 0.105, 0.7209, 0.4431], ["O", "4e", 0.2581, 0.525, 0.3218], ["O", "4e", 0.4064, 0.7089, 0.9764]], "relaxed_in": "r²SCAN", "starting_structure": "a measured one from the Crystallography Open Database"}, "values": {"mean_charges_e": {"Cs": 0.92, "N": -1.38, "H": 0.45, "S": 3.87, "O": -1.44}, "mean_basin_volumes_Å3": {"Cs": 36.1, "N": 17.2, "H": 3.1, "S": 4.0, "O": 18.0}}, "ground_state": {"method": "r²SCAN", "program": "our DFT code", "energy_above_hull_meV_per_atom": 60, "magnetic_order": "none"}, "notes_on_the_results": {"notes": ["The remaining notes are on the crystal's structure and ground state.", "Learned potentials relaxed some other structures of this formula and put them higher, and DFT didn't calculate them, so one may still be lower."]}, "run_times": {"this_property": ["Our DFT code, r²SCAN single point with Bader charges (32 atoms, 90 k-points): 19 s on 16 vCPUs (AMD EPYC)."]}}